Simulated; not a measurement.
{"formula": "Cs2NaFeF6", "space_group": "Fm-3m", "property": "Raman spectrum", "method": {"name": "harmonic modes at Γ, from force constants by displacements in r²SCAN+U, and Raman tensors by perturbation theory in PBEsol, with Placzek's formula for a powder's areas at 532 nm and 300 K, off resonance", "program": "The DFT code, with our own scripts for the modes, their symmetries and their areas", "known_error": "In our tests on 11 magnets with a gap, ten of them with a U, half of 62 measured Raman lines were met within 1.2%, and nine in ten within 3.8%."}, "notes": ["Strongest means of largest area. Widths aren't calculated, and a narrow line may stand taller.", "At third order the DFT code takes a magnet only in a GGA without a U, whose gap is usually far too narrow, and the response may then be several times too large. So the lines' areas, the permittivity and any longitudinal frequency are unsettled, and nothing that rests on them counts as a value.", "Only a few kinds of bond are examined in naming a mode's motion, so it may also stretch others.", "The magnetic order has less symmetry than the atoms, and the modes are averaged over its domains, so any splitting that it causes is left out.", "Scattering by magnons is left out.", "The remaining notes are on the crystal's structure and ground state.", "The measured crystal that matches it was made under high pressure, and may be only metastable at normal pressure.", "In our tests on five chlorides and bromides, the gap in r²SCAN with a U was up to 1.5 eV too narrow. We have tested no fluoride, whose gap may be several eV too narrow.", "r²SCAN+U can choose the wrong magnetic order, or give one to a crystal that really has none."], "caution": "Some of these results are doubtful; see the notes after them.", "values": {"lines_allowed_by_symmetry": 4, "strongest_line_cm-1": null, "strongest_line_percent_of_area": null, "strongest_line_efficiency_1e-9_per_cm_per_sr": null, "total_efficiency_1e-9_per_cm_per_sr": null, "lines": [{"frequency_cm-1": 82, "symmetry": "T2g", "area_percent_of_strongest": null, "kinetic_energy_and_motion": "Cs 99%"}, {"frequency_cm-1": 251, "symmetry": "T2g", "area_percent_of_strongest": null, "kinetic_energy_and_motion": "F 99%; bends FeF₆ groups"}, {"frequency_cm-1": 326, "symmetry": "Eg", "area_percent_of_strongest": null, "kinetic_energy_and_motion": "F 100%; stretches Fe–F antisymmetrically"}, {"frequency_cm-1": 486, "symmetry": "A1g", "area_percent_of_strongest": null, "kinetic_energy_and_motion": "F 100%; stretches Fe–F symmetrically"}], "optical_modes_by_where_symmetry_allows_them": {"Raman": "A1g + Eg + 2T2g", "infrared": "4T1u", "neither Raman nor infrared": "T1g + T2u"}, "mean_electronic_permittivity_in_PBEsol": null}, "structure": {"cell": {"a": 8.721}, "sites": [["Cs", "8c", 0.25, 0.25, 0.25], ["Na", "4a", 0, 0, 0], ["Fe", "4b", 0.5, 0.5, 0.5], ["F", "24e", 0.275, 0, 0]], "relaxed_in": "r²SCAN+U (U = 2.5 eV on Fe)", "starting_structure": "a measured one from the Crystallography Open Database"}, "ground_state": {"method": "r²SCAN+U", "program": "dft", "energy_above_hull_meV_per_atom": 0, "magnetic_order": "antiferromagnetic"}, "notes_on_the_results": {"notes": ["By the unsettled areas, the line of largest area, at 251 cm⁻¹ and of symmetry T2g, has an efficiency of 74.9 × 10⁻⁹ per cm and steradian, and 51% of the area of all the lines. Together, they have 146 × 10⁻⁹ per cm and steradian.", "With a least direct gap of only 1.62 eV in PBEsol, the Raman strengths are rough, and in our test a gap of 1.2 eV gave ZnO the wrong strongest line. They grow fast as a gap narrows, so any error in the gap shows in them, and a laser of 2.33 eV that is near the real gap, or above it, gives other strengths, by resonance.", "A separate calculation of its harmonic spectrum, by frozen waves, found no imaginary mode at its own wavevectors."]}, "run_times": {"this_property": ["r²SCAN+U finite-difference Γ-point phonons with their ground state (20 atoms, 36 k-points, spin-polarised): 1.8 min on 16 vCPUs (Intel Xeon).", "PBEsol single point, 2 runs (20 atoms, spin-polarised): 18 s (36 k-points) and 26 s (108 k-points) on 4 vCPUs (Intel Xeon).", "PBEsol DFPT Raman tensors and χ⁽²⁾ with their ground state (20 atoms, 48 k-points, 4×4×4 k-mesh for the field's response in a reduced basis, spin-polarised): 14 min on 16 vCPUs (Intel Xeon).", "PBEsol single point with band energies (20 atoms, 108 k-points, bands at 43 k-points, spin-polarised): 15 s on 16 vCPUs (Intel Xeon).", "PBEsol single point with band energies (20 atoms, 108 k-points, bands at 11 k-points, spin-polarised): 27 s on 4 vCPUs (Intel Xeon).", "Together these used 4.4 vCPU-hours."]}}